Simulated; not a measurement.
{"formula": "Pd12In3Sb", "space_group": "P4/mmm", "property": "plasma frequency and Fermi velocity", "method": {"name": "r²SCAN", "program": "The DFT code and BoltzTraP2 26.3.1", "known_error": "In our tests on 28 metals, its plasma frequencies missed the measured ones by 13% in the median and were mostly too high, most of all in the magnets Fe and FeSn, at 1.7 and 2.6 times the measured."}, "notes": ["BoltzTraP2 interpolated the bands from 1309 irreducible k-points. The sums over the Fermi surface are at 300 K, without spin–orbit coupling. The plasma frequency is Drude's, unscreened. All electrons are taken to have one mean free path λ, which isn't calculated. Correlations that make electrons heavier are left out."], "values": {"plasma_frequency_eV": 3.58, "rms_fermi_velocity_1e5_m_per_s": 3.54, "resistivity_times_mean_free_path_1e-16_ohm_m2": 16.3, "lowest_plasma_frequency_eV": 3.02, "highest_plasma_frequency_eV": 3.83, "resistivity_times_mean_free_path_along_best_axis_1e-16_ohm_m2": 15.0, "resistivity_times_mean_free_path_along_worst_axis_1e-16_ohm_m2": 19.6}, "structure": {"cell": {"a": 3.992, "c": 16.099}, "sites": [["Pd", "1a", 0, 0, 0], ["Pd", "1b", 0, 0, 0.5], ["Pd", "2g", 0, 0, 0.2516], ["Pd", "4i", 0, 0.5, 0.1249], ["Pd", "4i", 0, 0.5, 0.3759], ["In", "1c", 0.5, 0.5, 0], ["In", "2h", 0.5, 0.5, 0.248], ["Sb", "1d", 0.5, 0.5, 0.5]], "relaxed_in": "r²SCAN", "starting_structure": "a calculated one from the Alexandria database"}, "ground_state": {"method": "r²SCAN", "program": "dft", "energy_above_hull_meV_per_atom": 21, "magnetic_order": "none"}, "notes_on_the_results": {"notes": ["The plasma frequency is 3.83 eV in the ab plane and 3.02 along c, with a root mean square of 3.58. On their own k-mesh, these sums have 0.63 states per eV and atom at the Fermi level.", "The resistivity times λ is 15.0 × 10⁻¹⁶ Ω m² in the ab plane and 19.6 along c, with a harmonic mean of 16.3."]}, "run_times": {"this_property": ["r²SCAN single point with band energies, 10 runs (16 atoms, 196 k-points): from 8 s (bands at 40 k-points) to 63 s (bands at 320 k-points) on 16 vCPUs, summing to 5.8 min.", "BoltzTraP2, band interpolation and Boltzmann transport, 5 runs (16 atoms, 12 bands): from 3 s (40 irreducible k-points) to 24 s (1,309 irreducible k-points) on 4 vCPUs (AMD EPYC), summing to 48 s.", "Together these used 96 vCPU-minutes."]}}